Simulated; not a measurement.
{"formula": "K2CeCl8", "space_group": "C2/m", "property": "band gap", "method": {"name": "HSE06, without phonons or spin–orbit coupling, but for the values that name the coupling", "program": "dft", "known_error": "In our three tests on gaps that end in an empty f level, HSE06 without spin–orbit coupling lay 0 to 1.1 eV above the measured optical gap."}, "notes": ["Coordinates of k are in the reciprocal axes of the conventional cell."], "values": {"band_gap_eV": 3.0, "gap_type": "direct", "valence_top_at": "zone-boundary point k = (0, 0, 0.5)", "conduction_bottom_at": "zone-boundary point k = (0, 0, 0.5)", "least_direct_gap_eV": 3.0, "band_gap_with_spin_orbit_eV": 2.92}, "structure": {"cell": {"a": 11.24, "b": 9.077, "c": 7.869, "beta": 115.58}, "sites": [["K", "4i", 0.2648, 0, 0.6207], ["Ce", "2a", 0, 0, 0], ["Cl", "4i", 0.2286, 0, 0.9836], ["Cl", "4i", 0.4248, 0, 0.3658], ["Cl", "8j", 0.0889, 0.197, 0.2714]], "relaxed_in": "r²SCAN+rVV10", "starting_structure": "a calculated one from the Alexandria database"}, "ground_state": {"method": "r²SCAN+rVV10", "program": "dft", "energy_above_hull_meV_per_atom": 39, "band_gap_eV": 1.54, "magnetic_order": "none"}, "notes_on_the_results": {"notes": ["The conduction bands are as low at the zone-boundary point k = (0.5, 0.5, −0.5), to within 0.01 eV.", "The gap with spin–orbit coupling is HSE06's, less the 0.08 eV that the coupling takes from the gap in r²SCAN on this structure."]}, "run_times": {"this_property": ["HSE06 single point with band energies (11 atoms, 36 k-points, bands at 3 k-points): 1.9 min on 16 vCPUs (Intel Xeon).", "r²SCAN single point, 2 runs (11 atoms): 11 s (36 k-points) and 24 s (100 k-points) on 4 vCPUs (Intel Xeon).", "r²SCAN single point with band energies (11 atoms, 36 k-points, bands at 63 k-points): 10 s on 16 vCPUs (Intel Xeon).", "r²SCAN single point with band energies (11 atoms, 36 k-points, bands at 21 k-points): 18 s on 4 vCPUs (Intel Xeon).", "r²SCAN+SOC single point with band energies (11 atoms, 36 k-points, with a search for the band edges over many further k-points): 16 s on 16 vCPUs (Intel Xeon).", "Together these used 41 vCPU-minutes.", "Of these, the runs added for a study of the band edges with spin–orbit coupling (methods run: r²SCAN, r²SCAN+SOC) used 10 vCPU-minutes.", "A calculation may also rest on runs that weren't added for it."]}}